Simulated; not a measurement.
{"formula": "La2Zr2O5S2", "space_group": "I4/mmm", "property": "lattice thermal conductivity", "of": {"temperature_K": 300}, "method": {"name": "the phonons' Boltzmann equation with three-phonon, four-phonon and isotope scattering, and wave-like tunnelling between branches, on forces from r²SCAN", "program": "The DFT code, phono3py 4.13 and FourPhonon 1.3, with our own scripts for the force constants", "known_error": "In our test of r²SCAN near 300 K on 44 crystals that are bonded in three dimensions, it lay typically 13% above single crystals' measured values and 50% above polycrystals', and one in ten was off by a factor of 2."}, "notes": ["The crystal is taken as perfectly ordered, and any mixing of its elements on one kind of site, as in a solid solution, would usually lower the conductivity, and greatly if their masses differ widely.", "The conductivity is a mean over directions, for the perfect lattice as it is at 0 K, whether or not that survives to this temperature.", "The force constants were fitted to the forces in 80 randomly displaced supercells, with Born charges found by perturbation theory with r²SCAN.", "The strongest bonds set the cubic forces' share, which says little of a loosely held atom.", "The carriers' medians are weighted by the heat that each mode carries, and that of the free path needn't be the product of the other two. These medians follow whichever modes still carry the heat, so more scattering can raise them.", "The carriers' speed along a direction is only its part that way, and the figures that name no direction are of the mean.", "Branches are counted from the lowest at each wavevector.", "The phonons' mesh has 726 wavevectors, and a listed mode's share of the heat is that of all its equivalent wavevectors together. The modes nearest Γ also stand for the longer waves that the mesh misses, so their shares, and those of the lowest frequencies, depend on the mesh.", "Tunnelling between branches is in the conductivity, and is left out of the shares of the heat and of the medians.", "An element's sites are numbered in the order in which the structure lists them.", "Wavevectors q are in the reciprocal axes of the conventional cell.", "The remaining notes are on the crystal's structure and ground state.", "The gap in r²SCAN is typically 20 to 30% too narrow, by our tests."], "structure": {"cell": {"a": 4.043, "c": 24.228}, "sites": [["La", "4e", 0, 0, 0.3293], ["Zr", "4e", 0, 0, 0.0806], ["O", "2a", 0, 0, 0], ["O", "8g", 0, 0.5, 0.1031], ["S", "4e", 0, 0, 0.2044]], "relaxed_in": "r²SCAN", "starting_structure": "a calculated one from the Alexandria database"}, "values": {"conductivity_W_per_m_K": 7.6, "conductivity_by_axis_W_per_m_K": {"a": 9.3, "b": 9.3, "c": 4.2}, "isotopically_pure_conductivity_W_per_m_K": 7.6, "conductivity_in_100_nm_grains_W_per_m_K": 4.6, "conductivity_by_axis_within_one_100_nm_grain_W_per_m_K": {"a": 6.0, "b": 6.0, "c": 1.9}, "frequency_below_which_heat_is_carried_in_100_nm_grains_cm-1": {"50%": 81, "90%": 297}, "percent_of_heat_by_the_lowest_three_branches_in_100_nm_grains": 47, "lattice_thermal_diffusivity_mm2_per_s": 3.9, "isochoric_heat_capacity_MJ_per_m3_K": 1.93, "heat_carriers": {"median_free_path_nm": 56, "median_speed_km_per_s": 3.0, "median_lifetime_ps": 16, "percent_of_heat_capacity_that_carries_half_the_heat": 0.98}, "heat_carriers_along_the_best_direction": {"median_speed_km_per_s": 2.5, "median_lifetime_ps": 14, "percent_of_heat_capacity_that_carries_half_the_heat": 0.7}, "heat_carriers_along_the_worst_direction": {"median_speed_km_per_s": 2.3, "median_lifetime_ps": 44, "percent_of_heat_capacity_that_carries_half_the_heat": 0.09}, "frequency_below_which_heat_is_carried_cm-1": {"50%": 62, "90%": 226}, "percent_of_heat_by_frequency_cm-1": {"0 to 50": 40, "50 to 100": 36, "100 to 150": 9, "150 to 200": 4, "200 to 250": 3, "250 to 300": 3, "300 to 350": 2, "over 350": 4}, "percent_of_heat_by_branch": {"1": 23, "2": 25, "3": 15, "4": 10, "5": 8, "6": 2, "7 to 33": 17}, "modes_that_carry_the_most_heat": [{"branch": 1, "at": "q = (1/11, 0, 0)", "equivalent_wavevectors": 4, "frequency_cm-1": 21, "speed_km_per_s": 3.0, "lifetime_ps": 130, "percent_of_heat": 4.0}, {"branch": 2, "at": "q = (1/11, 0, 1/3)", "equivalent_wavevectors": 8, "frequency_cm-1": 32, "speed_km_per_s": 3.7, "lifetime_ps": 50, "percent_of_heat": 3.7}, {"branch": 3, "at": "q = (1/11, 0, 0)", "equivalent_wavevectors": 4, "frequency_cm-1": 49, "speed_km_per_s": 6.2, "lifetime_ps": 26, "percent_of_heat": 3.4}, {"branch": 3, "at": "q = (1/11, 0, 1/3)", "equivalent_wavevectors": 8, "frequency_cm-1": 53, "speed_km_per_s": 5.9, "lifetime_ps": 17, "percent_of_heat": 3.2}, {"branch": 2, "at": "q = (1/11, 0, 0)", "equivalent_wavevectors": 4, "frequency_cm-1": 30, "speed_km_per_s": 3.9, "lifetime_ps": 56, "percent_of_heat": 2.9}, {"branch": 2, "at": "q = (0, 0, 1/3)", "equivalent_wavevectors": 2, "frequency_cm-1": 12, "speed_km_per_s": 2.5, "lifetime_ps": 520, "percent_of_heat": 2.8}, {"branch": 1, "at": "q = (0, 0, 1/3)", "equivalent_wavevectors": 2, "frequency_cm-1": 12, "speed_km_per_s": 2.5, "lifetime_ps": 520, "percent_of_heat": 2.8}, {"branch": 2, "at": "q = (1/11, 1/11, 1/3)", "equivalent_wavevectors": 8, "frequency_cm-1": 43, "speed_km_per_s": 3.5, "lifetime_ps": 45, "percent_of_heat": 2.6}], "heat_capacity_weighted_anharmonic_linewidth_percent_of_frequency": 2.2, "cubic_forces_at_classical_thermal_displacements_percent_of_harmonic": 15, "four_phonon_percent_of_heat_carrying_phonons_scattering": 5, "tunnelling_percent_of_conductivity": 3}, "ground_state": {"method": "r²SCAN", "program": "dft", "energy_above_hull_meV_per_atom": 0, "magnetic_order": "none"}, "notes_on_the_results": {"notes": ["The conductivity would be 6% higher without four-phonon scattering, and unchanged in the relaxation-time approximation.", "Our own correction for the longest sound waves, which phono3py's mesh samples poorly, gives 12% of the conductivity.", "The grains' walls are taken to scatter every phonon. The conductivity in grains includes 0.26 W/(m K) of tunnelling, which was calculated again with the walls' scattering added to the modes' widths. The values by axis within one grain include tunnelling.", "Tunnelling isn't calculated again for the mean values without four-phonon scattering and with one isotope of each element, but is held at 0.26 W/(m K).", "By the fitted force constants, the lowest optical mode at Γ is 53 cm⁻¹, moving the atoms mostly perpendicular to c, with 51% of its kinetic energy on La, 31% on Zr and 12% on O (12% on O2); and the lowest mode of the waves that double the cell, at the zone-boundary point q = (0, 0, 1), is 29 cm⁻¹, moving the atoms mostly perpendicular to c, with 51% of its kinetic energy on La, 26% on Zr, 12% on S and 11% on O (11% on O2). Under 40 cm⁻¹ the fit can be off by tens of cm⁻¹, and can hide a weak instability. A mode can be low because its atoms are heavy, so these shares needn't show which atom is held most loosely.", "A separate calculation of its harmonic spectrum, by frozen waves, found no imaginary mode at its own wavevectors."]}, "run_times": {"this_property": ["Drawing of randomly displaced supercells: 1 s on 4 vCPUs (Intel Xeon).", "r²SCAN single point, 82 runs: from 12 s (33 atoms, 3 k-points) to 32 s (55 atoms, 4 k-points) on 4 vCPUs (AMD EPYC), summing to 30 min.", "r²SCAN single point, 2 runs (55 atoms, 2×2×2 k-mesh): 11 to 12 s each on 16 vCPUs (AMD EPYC).", "r²SCAN DFPT permittivity and Born charges with their ground state (11 atoms, 100 k-points, further k-points of its own for the field's response): 11 s on 16 vCPUs (AMD EPYC).", "phono3py and FourPhonon, phonon Boltzmann transport with three-phonon scattering and randomly sampled four-phonon processes, after a fit of force constants to given forces (11 atoms, 726 three-phonon q-points): 3.0 min on 16 vCPUs (AMD EPYC).", "Together these used 3.0 vCPU-hours."]}}